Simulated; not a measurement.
{"formula": "Rb2NaAsO4", "space_group": "P2_1/m", "property": "refractive index and optical absorption", "method": {"name": "r²SCAN by independent particles, moved to HSE06's gap, without excitons, local fields, phonons or spin–orbit coupling", "program": "dft", "known_error": "In our tests on 54 crystals with direct gaps over 1.2 eV, it missed the refractive index measured below the gap by 3% on average, while Abbe numbers were about a quarter too high, and absorption near the edge was often only half the measured."}, "notes": ["The remaining notes are on the crystal's structure and ground state.", "The gap in r²SCAN is typically 20 to 30% too narrow, by our tests."], "structure": {"cell": {"a": 5.884, "b": 5.983, "c": 7.928, "beta": 92.35}, "sites": [["Rb", "2e", 0.1581, 0.25, 0.1827], ["Rb", "2e", 0.7007, 0.25, 0.4925], ["Na", "2e", 0.6365, 0.25, 0.9763], ["As", "2e", 0.2133, 0.25, 0.7466], ["O", "2e", 0.2034, 0.25, 0.5329], ["O", "2e", 0.9469, 0.25, 0.8206], ["O", "4f", 0.3581, 0.022, 0.8209]], "relaxed_in": "r²SCAN", "starting_structure": "a guess, made by putting other elements into another crystal's structure, and relaxing or resizing it with learned potentials"}, "values": {"refractive_index_at_long_wavelengths": 1.61, "electronic_permittivity": 2.59, "refractive_index_at_589_nm": 1.63, "refractive_index_at_589_nm_by_polarisation": {"along b": 1.62, "at 18° from a": 1.63, "at 16° from c": 1.63}, "birefringence_at_long_wavelengths": 0.014, "birefringence_at_589_nm": 0.015, "abbe_number": 55, "onset_of_direct_absorption_at_1_per_μm_eV": 6.18, "onset_above_band_gap_eV": 0.71, "onset_of_direct_absorption_at_10_per_μm_eV": 6.67, "direct_absorption_at_589_nm_per_μm": 0, "efficiency_of_an_ideal_solar_cell_0.5_μm_thick_by_direct_absorption_percent": 0.0}, "ground_state": {"method": "r²SCAN", "program": "dft", "energy_above_hull_meV_per_atom": 0, "magnetic_order": "none"}, "notes_on_the_results": {"notes": ["Every transition is moved up by 1.07 eV, which makes the least direct gap 5.48 eV, as in HSE06. The band gap in HSE06 is 5.46 eV, and without phonons nothing is absorbed between the two.", "The transition across r²SCAN's least direct gap, at Γ, is weak: its Kane energy 2|p|²/m is 0.01 eV, as a mean over polarisations. The first transition at that point whose mean Kane energy is 1 eV or more lies 0.69 eV higher.", "Direct absorption that is under 1 per μm, but can still matter in a thick piece, begins at the least direct gap of 5.48 eV.", "Some polarisation reaches 1 per μm at 6.16 eV, and at 6.34 eV all of them do, a spread of 0.19 eV. The first polarisation lies along b and the last at 33° from a, 90° apart.", "Up to 12 eV, the mean ε₂, smoothed by 0.1 eV, has peaks of 2.9 at 8.6 eV and 2.1 at 9.7 eV.", "The onsets share the error of HSE06's gap. In our tests on crystals other than halides to which it gave 4 to 6 eV, HSE06 missed 14 measured band gaps by 0.4 eV on average, nearly always too narrow, and 28 edges of absorption by as much, either way."]}, "run_times": {"this_property": ["HSE06 single point with band energies (16 atoms, 24 k-points, bands at 5 k-points): 15 s on 16 vCPUs (AMD EPYC).", "r²SCAN single point with independent-particle optics (16 atoms, 72 k-points, 36-point k-mesh for the optics, 122 bands, k·p interpolation between the k-points): 57 s on 4 vCPUs (AMD EPYC).", "r²SCAN single point with independent-particle optics (16 atoms, 72 k-points, 1 k-point for the optics, 31 empty bands): 25 s on 4 vCPUs (AMD EPYC).", "Together these used 9.5 vCPU-minutes."]}}